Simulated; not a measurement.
{"formula": "C10H14AgNO6S", "space_group": "P2_1", "property": "relaxed structure and formation energy", "method": {"name": "r²SCAN+rVV10", "program": "dft", "known_error": "On molecular and organic crystals with hydrogen in our tests, none with a Hubbard U, it put 14 formation energies 0.1 eV per atom below their measured enthalpies, and made volumes 5% too small, on average. Its competing phases and elements may have used any of our builds. Put on one zero, their energies agreed within 0.13 meV per atom in nine of ten, but about one magnetic run in fifty ended in another state."}, "notes": ["The hull is built from a list of measured and predicted phases of these elements, in the same method. Most of those were relaxed by a learned potential and then loosely by DFT, which in a few left the potential's cell as it was.", "In our tests the cohesive energies of 22 transition metals missed by 0.4 eV per atom on average, and a compound carries its elements' errors in proportion.", "The formation energy leaves out zero-point energy, which matters with so much hydrogen, and in our tests those of compounds rich in N–H bonds lay 0.06 to 0.19 eV per atom below their measured enthalpies.", "The cohesive energy is relative to free atoms, and not to free molecules.", "An organic compound can lie far above the hull and still keep, since its bonds change only over high barriers.", "The groups are judged by their atoms' distances, and leave out bonds to metals.", "A label such as C1 counts that element's sites, in the structure's order.", "The formation energy is relative to fcc Ag, graphite, O₂ molecules, N₂ molecules, H₂ molecules and orthorhombic S₈.", "Our list of phases has no other structure of this formula, so none was compared.", "r²SCAN+rVV10 puts Cu's and Ag's filled d levels too high, so such a compound's gap is typically 0.6 to 1.1 eV too narrow, and can close."], "caution": "Some of these results are doubtful; see the notes after them.", "structure": {"cell": {"a": 9.161, "b": 8.489, "c": 8.978, "beta": 118.56}, "sites": [["Ag", "2a", 0.2553, -0.0189, 0.2595], ["C", "2a", 0.0606, 0.6267, 0.0716], ["C", "2a", 0.0899, 0.5415, 0.2146], ["C", "2a", 0.1876, 0.6384, 0.0248], ["C", "2a", 0.2392, 0.4573, 0.3059], ["C", "2a", 0.2653, 0.3646, 0.4474], ["C", "2a", 0.3332, 0.5571, 0.1109], ["C", "2a", 0.3626, 0.4592, 0.2503], ["C", "2a", 0.4064, 0.2759, 0.5313], ["C", "2a", 0.4726, 0.7739, 0.5235], ["C", "2a", 0.4958, 0.8615, 0.6628], ["O", "2a", 0.0497, 0.9661, 0.3248], ["O", "2a", 0.2574, 0.6922, 0.6562], ["O", "2a", 0.2356, 0.9775, 0.6736], ["O", "2a", 0.2415, 0.2712, 0.8168], ["O", "2a", 0.4335, 1.0175, 0.1589], ["O", "2a", 0.4357, 0.831, 0.9187], ["N", "2a", 0.0925, 0.1928, 1.0324], ["H", "2a", -0.0036, 0.535, 0.2559], ["H", "2a", 0.0895, 0.284, 0.1035], ["H", "2a", 0.0944, 0.9648, 0.4476], ["H", "2a", 0.0482, 0.3984, 0.7248], ["H", "2a", 0.1628, 0.2159, 0.9749], ["H", "2a", 0.1713, 0.3644, 0.4882], ["H", "2a", 0.1656, 0.7078, 0.9145], ["H", "2a", 0.2467, 0.1689, 0.77], ["H", "2a", 0.4282, 0.9463, 0.0705], ["H", "2a", 0.3659, 0.6967, 0.4635], ["H", "2a", 0.3517, 0.2888, 0.9122], ["H", "2a", 0.4255, 0.2058, 0.6397], ["H", "2a", 0.4257, 0.568, 0.0693], ["H", "2a", 0.5504, 1.0389, 0.2347], ["S", "2a", 0.3445, 0.8376, 0.7323]], "relaxed_in": "r²SCAN+rVV10", "before_relaxation": {"source": "a measured one from the Crystallography Open Database", "space_group": "P2_1", "cell": {"a": 8.878, "b": 9.014, "c": 9.558, "beta": 116.99}, "sites": [["Ag", "2a", 0.1994, 0, 0.2521], ["C", "2a", 0.0782, 0.6376, 0.1007], ["C", "2a", 0.0956, 0.5474, 0.2238], ["C", "2a", 0.2089, 0.6322, 0.0523], ["C", "2a", 0.2357, 0.451, 0.2991], ["C", "2a", 0.2549, 0.3613, 0.4263], ["C", "2a", 0.3425, 0.5429, 0.1213], ["C", "2a", 0.3667, 0.4507, 0.2496], ["C", "2a", 0.3936, 0.2692, 0.5003], ["C", "2a", 0.4784, 0.7714, 0.5471], ["C", "2a", 0.4911, 0.8556, 0.6674], ["O", "2a", 0.0169, 0.9939, 0.3405], ["O", "2a", 0.1989, 0.7466, 0.6174], ["O", "2a", 0.2592, 0.9988, 0.7074], ["O", "2a", 0.2932, 0.2781, 0.8341], ["O", "2a", 0.3854, 0.9907, 0.1679], ["O", "2a", 0.4049, 0.7973, 0.8862], ["N", "2a", 0.0622, 0.227, 0.9792], ["H", "2a", 0.013, 0.5499, 0.2583], ["H", "2a", 0.044, 0.3187, 0.015], ["H", "2a", 0.052, 0.9577, 0.424], ["H", "2a", 0.092, 0.4497, 0.73], ["H", "2a", 0.136, 0.2447, 0.951], ["H", "2a", 0.1729, 0.3638, 0.4615], ["H", "2a", 0.2004, 0.6928, 0.9704], ["H", "2a", 0.31, 0.1847, 0.844], ["H", "2a", 0.373, 0.9787, 0.056], ["H", "2a", 0.3827, 0.7131, 0.494], ["H", "2a", 0.388, 0.3067, 0.924], ["H", "2a", 0.4018, 0.2064, 0.5807], ["H", "2a", 0.4224, 0.5411, 0.0837], ["H", "2a", 0.451, 0.9277, 0.229], ["S", "2a", 0.3247, 0.8479, 0.7246]]}}, "values": {"formation_energy_eV_per_atom": -0.448, "energy_above_hull_meV_per_atom": 179, "cohesive_energy_eV_per_atom": 4.63, "band_gap_eV": 2.4, "gap_is_direct": true, "least_direct_gap_eV": 2.4, "density_g_per_cm3": 2.08, "volume_Å3_per_atom": 9.29, "magnetic_order": "none", "covalent_groups_of_non_metals_per_formula_unit": {"C10H8NO3S": 1, "H2O": 3}, "dimensions_of_bonding": 0, "is_polar": true, "nearest_neighbours_Å": {"O–H": 0.97, "N–H": 1.01, "C–H": 1.08, "C–C": 1.37, "C–N": 1.38, "O–S": 1.45, "Ag–O": 2.23}, "neighbours": {"Ag": "2 O at 2.23 Å (171° apart), 1 N at 2.59 Å and 1 C at 2.86 Å [AgO₂NC square, uneven bonds, angles 81 to 95°; 3 more C at 3.24 to 3.30 Å]", "C1": "1 N at 1.38 Å and 2 C at 1.38 and 1.42 Å", "C2, C3, C5, C6 and C8": "1 H at 1.08 to 1.09 Å and 2 C at 1.37 to 1.42 Å (C–C–C 120 to 121°)", "C4 and C7": "3 C at 1.41 to 1.44 Å", "C9": "1 H at 1.08 Å, 2 C at 1.38 and 1.41 Å (C–C–C 120°) and 1 Ag at 2.86 Å", "C10": "2 C at 1.38 and 1.42 Å (121° apart) and 1 S at 1.78 Å", "O1 and O5": "2 H at 0.97 to 0.98 Å (107 to 108° apart) and 1 Ag at 2.23 Å", "O2, O3 and O6": "1 S at 1.45 to 1.48 Å", "O4": "2 H at 0.97 and 0.98 Å (106° apart)", "N": "2 H at 1.01 and 1.02 Å (113° apart), 1 C at 1.38 Å and 1 Ag at 2.59 Å (C–N–Ag 106°)", "H1, H6, H7, H10, H12 and H13": "1 C at 1.08 to 1.09 Å", "H2": "1 N at 1.01 Å", "H3, H4, H8 and H11": "1 O at 0.97 to 0.98 Å, facing 1 O at 1.81 to 1.89 Å (O–H···O 162 to 178°)", "H5": "1 N at 1.02 Å, facing 1 O at 1.93 Å (N–H···O 165°)", "H9": "1 O at 0.98 Å, facing 1 O at 1.71 Å (O–H···O 175°)", "H14": "1 O at 0.97 Å, facing 1 O at 2.03 Å (O–H···O 150°)", "S": "3 O (1 at 1.45, 1 at 1.47 and 1 at 1.48 Å) and 1 C at 1.78 Å"}, "lowest_mixture_of_other_formulas": [{"formula": "H2O", "space_group": "R-3", "share_of_atoms": 0.424, "formation_energy_eV_per_atom": -1.067, "structure_is_from": "the Materials Project"}, {"formula": "C", "share_of_atoms": 0.293}, {"formula": "(NH4)2CO3·H2O", "space_group": "Pnma", "share_of_atoms": 0.172, "formation_energy_eV_per_atom": -0.855, "structure_is_from": "OQMD"}, {"formula": "Ag2S", "space_group": "P2_1/c", "share_of_atoms": 0.045, "formation_energy_eV_per_atom": -0.107, "structure_is_from": "the Materials Project"}, {"formula": "(NH4)2S5", "space_group": "P2_1/c", "share_of_atoms": 0.038, "formation_energy_eV_per_atom": -0.3, "structure_is_from": "the Materials Project"}, {"formula": "(NH4)2S", "space_group": "Fm-3m", "share_of_atoms": 0.028, "formation_energy_eV_per_atom": -0.377, "structure_is_from": "OQMD"}], "energy_above_that_mixture_meV_per_atom": 179}, "measured": ["The calculation began from the structure of COD 4338872 (Liu et al., Inorganic chemistry, 2007, doi:10.1021/ic070147s)."], "notes_on_the_results": {"notes": ["DFT reaches this structure both by itself and after a learned potential has taken the relaxation's first steps. No distortion of lower symmetry was looked for, except any that an order of spins or orbitals brings, so the crystal may be unstable against one.", "The crystal's relaxation moved far from the starting structure.", "Its volume ends 10% smaller and its cell's c ends 6% shorter than in the measured structure from which it began. The calculation leaves out thermal and zero-point expansion.", "The strongest bonds, judged by their lengths, form separate AgC₁₀O₅NH₁₂S and H₂O groups, and the shortest contact between those is O–H at 1.71 Å. That joins two of one kind of part, and not parts of different kinds. Between atoms other than H it is O–O at 2.68 Å.", "No moments survive from a start with parallel spins.", "The band gap is direct, at Γ."]}, "run_times": {"relaxation_and_ground_state": ["The learned potential PET-MAD, first guess at the structure, which DFT may not use (66 atoms): 45 s on 4 vCPUs (Intel Xeon).", "r²SCAN+rVV10 single point, 2 runs (66 atoms, 16 k-points, spin-polarised): 44 to 46 s each on 16 vCPUs (Intel Xeon).", "r²SCAN+rVV10 relaxation, 4 runs (66 atoms): from 47 s (72 k-points, 2 steps) to 68 s (12 k-points, 13 steps) on 16 vCPUs (Intel Xeon), summing to 3.8 min.", "r²SCAN+rVV10 single point with band energies, 2 runs (66 atoms, 16 k-points): 49 s (bands at 25 k-points) and 71 s (bands at 68 k-points) on 16 vCPUs (Intel Xeon).", "Together these used 2.0 vCPU-hours."]}}